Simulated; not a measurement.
{"material": "amorphous Ta₅₉Bi₄₁ oxide", "nominal_atomic_percent": {"Bi": 13.27, "O": 67.64, "Ta": 19.09}, "how_its_cells_were_made": "The learned potential PET-MAD-S 1.6 cooled 6 melts of about 99 atoms (starting temperature 4200 to 4400 K) at 92 to 97 K/ps, with its pressure corrected to DFT's, to 45% of their starting temperature, and then to 300 K in a few ps. VASP, in r²SCAN+rVV10 without spin, then relaxed each glass's atoms and volume at 0 K. Springs kept the hot anions from pairing. So fast a quench leaves more disorder than a real glass has, and the composition may really crystallise or unmix.", "cell": "Number 2 of 6. One cell's values scatter about the glass's.", "atoms_in_the_cell": {"Bi": 13, "O": 67, "Ta": 19}, "structure": {"method": "A learned potential's quench, last relaxed in r²SCAN+rVV10 by our DFT code.", "cubic_cell_side_angstrom": 11.381, "positions_angstrom": {"Bi": [[9.77, 0.02, 8.47], [4.38, 7.7, 0.15], [1.34, 3.1, 3.47], [1.66, 8.5, 6.84], [10.79, 4.85, 5.94], [6.47, 8.11, 8.12], [8.31, 3.86, 2.25], [10.84, 9.75, 3.56], [4.61, 10.88, 6.51], [8.1, 10.41, 0.58], [6.8, 5.28, 5.86], [1.61, 6.71, 3.04], [0.98, 9.82, 10.8]], "O": [[0.64, 5.08, 4.15], [2.55, 2.26, 6.91], [5.3, 1.97, 7.17], [3.06, 9.96, 10.37], [11.23, 8.78, 5.49], [1.58, 9.38, 3.08], [10.43, 7.36, 7.74], [7.59, 3.66, 7.12], [3.7, 0.65, 8.81], [5.97, 9.48, 5.38], [9.67, 0.4, 1.06], [10.77, 2.28, 2.81], [4.49, 4.6, 4.86], [7.14, 2.23, 1.64], [2.04, 10.65, 6.51], [6.8, 0.42, 5.67], [9.29, 8.88, 1.35], [4.5, 3.0, 1.11], [1.47, 2.78, 1.12], [10.62, 7.55, 10.86], [6.17, 6.98, 0.89], [9.11, 1.47, 6.33], [7.82, 7.09, 6.66], [0.23, 1.09, 7.74], [1.07, 5.74, 6.92], [1.43, 4.8, 10.7], [8.07, 7.59, 9.49], [3.05, 4.74, 2.26], [8.4, 6.53, 2.52], [11.34, 5.64, 1.31], [3.06, 4.6, 8.34], [3.76, 0.21, 1.76], [9.22, 10.02, 10.21], [5.59, 10.39, 8.45], [6.36, 4.91, 2.81], [3.96, 8.69, 6.62], [5.56, 5.93, 7.47], [8.77, 0.3, 3.77], [9.76, 6.49, 5.12], [5.62, 9.42, 11.01], [0.08, 9.59, 8.93], [5.53, 0.75, 11.21], [2.33, 1.0, 4.36], [9.14, 5.55, 0.16], [10.89, 5.06, 9.17], [3.88, 10.03, 4.12], [5.93, 7.04, 4.61], [11.18, 0.19, 4.99], [8.7, 3.23, 4.27], [8.69, 9.3, 4.85], [5.17, 7.11, 9.64], [5.37, 3.59, 9.13], [3.07, 2.7, 10.15], [4.93, 2.25, 3.44], [2.61, 7.45, 4.89], [7.72, 1.1, 8.66], [1.92, 7.22, 9.17], [9.01, 9.45, 7.63], [4.45, 7.64, 2.78], [11.0, 7.6, 2.8], [6.27, 11.34, 2.81], [0.48, 0.51, 10.72], [0.16, 2.61, 5.33], [7.01, 8.95, 2.89], [0.97, 0.24, 2.03], [10.39, 2.96, 0.02], [3.97, 5.3, 10.93]], "Ta": [[9.85, 7.07, 1.35], [5.48, 1.34, 1.72], [2.92, 3.74, 0.28], [11.24, 1.36, 0.91], [9.81, 1.65, 4.57], [4.69, 5.28, 9.08], [1.2, 0.96, 6.24], [7.23, 10.5, 4.27], [4.73, 10.82, 10.1], [4.37, 8.25, 4.67], [3.81, 2.42, 8.3], [10.78, 4.73, 11.06], [7.27, 1.84, 7.07], [1.37, 5.57, 8.78], [9.46, 8.05, 6.14], [4.66, 4.09, 3.16], [9.77, 8.28, 9.3], [2.57, 11.04, 3.07], [6.55, 7.16, 2.71]]}}, "density": {"method": "The volume that VASP's r²SCAN+rVV10 gave after the learned potential's quench.", "known_error": "It was 4% from the measured density (root mean square) in 45 oxide glasses and dense films.", "g_per_cm3": 8.14}, "thermal_conductivity": {"method": "Calculated by the harmonic theory of Allen and Feldman, in r²SCAN+rVV10 without spin, by our plane-wave PAW DFT code. That relaxed the cell's atoms again at its volume, to 0.003 eV/Å, and found its force constants by perturbation theory, at 500 eV and Γ. They were interpolated to 4×4×4 wavevectors, with the long-ranged forces of the Born charges. A mode's diffusivity sums its couplings to the others by the heat flux, and we gave that sum's delta function a Gaussian's standard deviation of 0.98 meV, which is four spacings of the lower half of the modes. The modes have Bose–Einstein statistics, and the structure is frozen at every temperature. Anharmonicity, the long free paths of sound waves, any electrons' heat and a film's interfaces are left out.", "known_error": "It usually reads low, and it failed its check on films. For about 55 bulk oxide glasses at room temperature, it gave a median 0.8 of the measured value, and 0.65 to 1.1 for eight in ten. About a quarter of those were measured as diffusivities, which we multiplied by our own heat capacities. For 19 oxide and nitride films the median was 0.8 too, but that range was 0.5 to 1.6, and it predicted the changes between one laboratory's films no better than assuming none. In–Zn and In–Ga–Zn oxides read 0.45 to 0.75, and no oxide of Hf or Zr could be checked. Other temperatures are nearly unchecked, and the cold values can be much lower still, as Si₃N₄'s was at 100 K.", "at_300_k_w_per_m_k": 0.562, "along_x_y_and_z_at_300_k_w_per_m_k": [0.581, 0.596, 0.511], "by_temperature_w_per_m_k": {"100 K": 0.293, "150 K": 0.392, "200 K": 0.467, "250 K": 0.522, "300 K": 0.562, "400 K": 0.614, "500 K": 0.643, "600 K": 0.66}}, "dielectric_response": {"method": "Perturbation theory in r²SCAN+rVV10 by our DFT code, on a shifted 2×2×2 mesh, with the ions' part from the harmonic modes at Γ. One soft mode can dominate that part in a cell.", "known_error": "These weren't themselves checked against measurements. In 356 oxide cells both constants were a median 2% above those of a method in VASP, whose static constant erred by about 25% against measured oxides. That one was 1.6 to 1.8 times too high for five of nine films with much La or Zr, and only 0.4 to 0.6 of the four highest measured constants, those of Nb₂O₅, SrTa₂O₆, LaLuO₃ and a bismuth borate.", "electronic_dielectric_constant": 4.67, "static_dielectric_constant": 27.4, "mean_born_charges_e": {"Bi": 4.4, "O": -2.58, "Ta": 6.09}}, "run_times": ["r²SCAN+rVV10 relaxation, perturbation theory with a field and Allen–Feldman sums in our DFT code (99 atoms): 631 s on 16 vCPUs (AMD EPYC)."]}